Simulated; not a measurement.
{"formula": "Sc6Ge2SiTe3", "space_group": "C2/m", "property": "plasma frequency and Fermi velocity", "method": {"name": "r²SCAN", "program": "The DFT code and BoltzTraP2 26.3.1", "known_error": "In our tests on 28 metals, its plasma frequencies missed the measured ones by 13% in the median and were mostly too high, most of all in the magnets Fe and FeSn, at 1.7 and 2.6 times the measured."}, "notes": ["BoltzTraP2 interpolated the bands from 13300 irreducible k-points. The sums over the Fermi surface are at 300 K, without spin–orbit coupling. The plasma frequency is Drude's, unscreened. All electrons are taken to have one mean free path λ, which isn't calculated. Correlations that make electrons heavier are left out."], "values": {"plasma_frequency_eV": 2.18, "rms_fermi_velocity_1e5_m_per_s": 5.59, "resistivity_times_mean_free_path_1e-16_ohm_m2": 58.8, "lowest_plasma_frequency_eV": 2.06, "highest_plasma_frequency_eV": 2.26, "resistivity_times_mean_free_path_along_best_axis_1e-16_ohm_m2": 54.5, "resistivity_times_mean_free_path_along_worst_axis_1e-16_ohm_m2": 65.1}, "structure": {"cell": {"a": 17.723, "b": 4.004, "c": 8.153, "beta": 104.72}, "sites": [["Sc", "4i", 0.1588, 0, 0.1012], ["Sc", "4i", 0.174, 0, 0.5649], ["Sc", "4i", 0.4928, 0, 0.7695], ["Ge", "4i", 0.3335, 0, 0.667], ["Si", "2a", 0, 0, 0], ["Te", "2c", 0, 0, 0.5], ["Te", "4i", 0.3332, 0, 0.1667]], "relaxed_in": "r²SCAN", "starting_structure": "a calculated one from the Alexandria database"}, "ground_state": {"method": "r²SCAN", "program": "dft", "energy_above_hull_meV_per_atom": 31, "magnetic_order": "none"}, "notes_on_the_results": {"notes": ["The plasma frequency is 2.26 eV at 14° from [101], 2.21 along b and 2.06 at 26° from c, with a root mean square of 2.18. On their own k-mesh, these sums have 0.14 states per eV and atom at the Fermi level.", "The resistivity times λ is 54.5 × 10⁻¹⁶ Ω m² at 11° from [101], 57.9 along b and 65.1 at 23° from c, with a harmonic mean of 58.8."]}, "run_times": {"this_property": ["r²SCAN single point with band energies, 20 runs (12 atoms, 160 k-points): from 11 s (bands at 86 k-points) to 2.3 min (bands at 1,453 k-points) on 16 vCPUs, summing to 20 min.", "BoltzTraP2, band interpolation and Boltzmann transport, 4 runs (12 atoms, 6 bands): from 3 s (86 irreducible k-points) to 9 s (1,453 irreducible k-points) on 4 vCPUs (Intel Xeon), summing to 19 s.", "BoltzTraP2, band interpolation and Boltzmann transport, 2 runs (12 atoms, 6 bands): 41 s (4,521 irreducible k-points) and 8.4 min (13,300 irreducible k-points) on 32 vCPUs (AMD EPYC).", "Together these used 10 vCPU-hours."]}}